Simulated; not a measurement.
{"formula": "TlCrP2O7", "space_group": "P2_1/c", "property": "magnetic ground state among collinear orders", "method": {"name": "r²SCAN+U (U = 1 eV on Cr)", "program": "dft", "known_error": "On oxides and halides with a U in our tests, it told rightly whether a magnet has a net moment or is an antiferromagnet in 158 of 184, missed measured ordered moments by 0.3 μB on average, and gave an order to 10 of 11 that really have none. Its competing phases and elements may have used any of our builds. Put on one zero, their energies agreed within 0.13 meV per atom in nine of ten, but about one magnetic run in fifty ended in another state."}, "notes": ["The moments are spins alone, and a site's is that within a sphere whose radius is about 0.4 of its atom's shortest bond.", "The values with spin–orbit coupling rest on a further run, with no atom moved and the spins started along c. All the others leave it out.", "In our tests on oxides, the gap in r²SCAN with a U missed measured ones by 0.5 eV on average, and was about as often too wide as too narrow."], "caution": "Some of these results are doubtful; see the notes after them.", "structure": {"cell": {"a": 7.481, "b": 9.924, "c": 8.235, "beta": 106.01}, "sites": [["Tl", "4e", 0.181, 0.1857, 0.05], ["Cr", "4e", 0.2377, 0.6006, 0.2613], ["P", "4e", 0.1317, 0.5958, 0.8331], ["P", "4e", 0.4344, 0.633, 0.6891], ["O", "4e", 0.0078, 0.5022, 0.2758], ["O", "4e", 0.0868, 0.7368, 0.7575], ["O", "4e", 0.1446, 0.5895, 0.017], ["O", "4e", 0.3168, 0.6044, 0.5116], ["O", "4e", 0.3314, 0.5546, 0.811], ["O", "4e", 0.371, 0.0745, 0.7672], ["O", "4e", 0.4446, 0.7185, 0.2401]], "relaxed_in": "r²SCAN+U (U = 1 eV on Cr)", "starting_structure": "a measured one from the Crystallography Open Database"}, "values": {"magnetic_order": "antiferromagnetic", "kind_of_order_is_decided_in_this_method": true, "net_moment_μB_per_formula_unit": 0.0, "site_moments_μB": {"Cr": [2.41, -2.41]}, "with_spin_orbit": {"sizes_of_spin_moments_μB": {"Cr": 2.41}}, "without_it_on_the_same_k_points": {"sizes_of_spin_moments_μB": {"Cr": 2.41}}, "list_of_orders": [{"order": "spins opposed in all of the Cr–Cr pairs at 5.07 Å, none at 5.13 Å and all at 5.17 Å", "energy_meV_per_magnetic_atom": -1.8}, {"order": "the ground state's order (spins opposed in all of the Cr–Cr pairs at 5.07 Å, all at 5.13 Å and all at 5.17 Å)", "energy_meV_per_magnetic_atom": -1.3}, {"order": "spins opposed in none of the Cr–Cr pairs at 5.07 Å, all at 5.13 Å and none at 5.17 Å", "energy_meV_per_magnetic_atom": -1.3}, {"order": "spins opposed in all of the Cr–Cr pairs at 5.07 Å, none at 5.13 Å and none at 5.17 Å", "energy_meV_per_magnetic_atom": -0.9}, {"order": "parallel spins", "energy_meV_per_magnetic_atom": 0}]}, "ground_state": {"method": "r²SCAN+U", "program": "dft", "energy_above_hull_meV_per_atom": 0}, "notes_on_the_results": {"notes": ["By their coarse meshes of k-points, the list's energies can be several meV off.", "Spins are opposed in all of the Cr–Cr pairs at 5.07 Å and in all at 5.13 Å. The spins form alternating (001) layers, 4.0 Å apart.", "No state is clearly lower than this one, of those found from 14 collinear starts. The list's distances and energies, per Cr, are from rougher runs with fewer k-points, on the structure relaxed from parallel spins. With the full k-points, and relaxed only where that promised a gain, this state lies 1.3 meV per Cr below parallel spins. Relaxing this order promised next to no gain, so its structure is the one to which the parallel start relaxed. The list leaves out further states, from −0.8 up."]}}